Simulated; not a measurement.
{"formula": "CuCr2O4", "space_group": "I4_1/amd", "property": "surface energy and band edges", "of": {"face": "(1 0 1)", "terminations": ["Cr, with Cu at 0.62 Å beneath it as cut", "Cu, with 2 O at 0.62 Å beneath it as cut"]}, "method": {"name": "r²SCAN on a slab, with HSE06 for the band edges that are marked so", "program": "dft", "known_error": "Magnets with a gap are untested, and on ten faces of other crystals ionisation energies were on average 0.8 eV too low in r²SCAN and 0.4 eV off in HSE06, and up to 1.7 and 1.1 too low."}, "notes": ["The slab was started in the crystal's magnetic order, and no other was tried at the face.", "The band edges given are the crystal's own.", "The surface stress is rough: in our test on one face of a metal, it went from 0.8 to 1.9 N/m with the mesh and the thickness.", "The moments are sizes, for each element's outermost atoms, however deep those lie. Each is within a sphere whose radius is about 0.4 of its atom's shortest bond, so a change in that bond at the face changes the value by that alone.", "The cut breaks 10.2 Cr–O (1.98 to 1.99 Å) and 6.8 Cu–O (1.94 to 1.99 Å) bonds per nm², for the two new faces together.", "The slab's two sides differ, so its energy and stress are their means, and any pair of numbers is in the order of the terminations.", "The slab's atoms weren't shaken in DFT, so any distortion that orders the orbitals at the face may have been missed. In our tests with a U on six faces whose ions have a choice of orbitals, shaking lowered two surface energies, by 12 and 23%.", "The slab is bare and stoichiometric. A learned potential (PET-OMat) chose its cut and starting positions, from which r²SCAN relaxed it, with its middle held. A reconstruction may have been missed.", "The remaining notes are on the crystal's structure and ground state.", "r²SCAN binds monovalent Cu in oxides too weakly against divalent Cu and the metal, by about 0.1 eV for each Cu atom in our test against measurement. So it makes Cu₂O unstable against CuO and Cu, though the real one is stable.", "r²SCAN can choose the wrong magnetic order, or give one to a crystal that really has none."], "caution": "Some of these results are doubtful; see the notes after them.", "structure": {"origin_choice": 2, "cell": {"a": 6.012, "c": 7.776}, "sites": [["Cu", "4a", 0, 0.75, 0.125], ["Cr", "8d", 0, 0, 0.5], ["O", "16h", 0, 0.0357, 0.2472]], "relaxed_in": "r²SCAN", "starting_structure": "a measured one from the Crystallography Open Database", "slab": {"atoms": 70, "thickness_A": 23.8, "surface_cell": {"a": 5.76, "b": 5.76, "gamma": 62.9}}}, "values": {"mean_surface_energy_J_per_m2": 1.73, "ionisation_energy_eV": [2.63, 6.03], "electron_affinity_eV": [2.38, 5.77], "ionisation_energy_hse06_eV": [3.27, 8.12], "electron_affinity_hse06_eV": [1.1, 5.95], "work_function_eV": [2.52, 5.92], "mean_tensile_surface_stress_averaged_over_directions_N_per_m": -1.0, "outer_atoms_move_out_from_slab_middle_A": [{"Cr": -0.14}, {"Cu": -0.52}], "moment_within_spheres_of_topmost_atoms_μB": [{"Cr": 2.21, "Cu": 0.1}, {"Cr": {"least": 1.59, "greatest": 2.09}, "Cu": 0.4}], "their_moment_within_spheres_in_the_crystal_μB": [{"Cr": 2.3, "Cu": 0.53}, {"Cr": 2.3, "Cu": 0.53}]}, "ground_state": {"method": "r²SCAN", "program": "dft", "energy_above_hull_meV_per_atom": 8, "magnetic_order": "antiferromagnetic", "kind_of_order_is_decided_in_this_method": false}, "notes_on_the_results": {"notes": ["The slab has no gap. That may be because its faces have states of their own or charge passes between them, but also because its d or f electrons have filled other orbitals than in the crystal, so all its values are doubtful.", "HSE06 was run on a mesh that is coarse for a slab with no gap, so its band edges are less sure.", "HSE06 changes the step in potential across the face by 0.9 eV, far more than usual, so its band edges are less sure.", "In r²SCAN+U (U = 1 eV on Cr) the crystal has a gap of 0.13 eV. Here it's relaxed and cut without the U, which our slabs keep only for closed shells, or for magnets with a clear gap. The slab's d or f electrons may still have settled in other orbitals than the crystal's, which isn't checked directly.", "Another cut of this face gives 1.67 J/m², as the mean of its two sides.", "The remaining notes are on the crystal's structure and ground state.", "In its magnetic order, a distortion shifts atoms by up to 0.04 Å, which is averaged out in the structure that is given.", "Without a U, the gap in r²SCAN of a compound with moments on an open d shell can be several times too narrow."]}, "run_times": {"this_property": ["The learned potential PET-OMat, first guess at the structure, which DFT may not use (14 atoms): 11 s on 4 vCPUs (AMD EPYC).", "The learned potential PET-OMat, screening and relaxations of candidate slabs, 4 runs: from 3.1 min (at most 96 atoms, 1 face) to 6.6 min (at most 96 atoms, 12 faces) on 16 vCPUs, summing to 16 min.", "r²SCAN single point, 8 runs (spin-polarised): from 51 s (28 atoms, 144 k-points) to 5.4 min (140 atoms, 16 k-points, cell with vacuum) on 16 vCPUs (AMD EPYC), summing to 20 min.", "r²SCAN single point, 3 runs (14 atoms, spin-polarised): from 47 s (200 k-points) to 81 s (225 k-points) on 4 vCPUs (AMD EPYC), summing to 3.4 min.", "r²SCAN relaxation in a fixed cell, 2 runs (spin-polarised, cell with vacuum): 57 s (42 atoms, 16 k-points, 6 steps) and 4.8 min (84 atoms, 9 k-points, 10 steps) on 16 vCPUs (AMD EPYC).", "r²SCAN relaxation in a fixed cell, 14 runs (spin-polarised, cell with vacuum): from 69 s (42 atoms, 16 k-points, 7 steps) to 13 min (140 atoms, 25 k-points, 6 steps) on 16 vCPUs (AMD EPYC), summing to 68 min.", "r²SCAN relaxation in a fixed cell (140 atoms, 28 k-points, spin-polarised, cell with vacuum, 7 steps): 11 min on 32 vCPUs (AMD EPYC).", "r²SCAN single point, 26 runs (spin-polarised): from 29 s (42 atoms, 16 k-points, cell with vacuum) to 22 min (140 atoms, 15 k-points, cell with vacuum) on 16 vCPUs (AMD EPYC), summing to 2.3 h.", "r²SCAN single point, 2 runs (140 atoms, 60 k-points, spin-polarised, cell with vacuum): 9.1 to 50 min each on 32 vCPUs.", "HSE06 single point with band energies (14 atoms, 75 k-points, bands at 6 k-points, spin-polarised): 72 s on 16 vCPUs (AMD EPYC).", "r²SCAN single point with band energies, 2 runs (14 atoms, bands at 1 k-point, spin-polarised): 19 s (75 k-points) and 31 s (5×5×5 k-mesh) on 4 vCPUs (AMD EPYC).", "HSE06 single point, 5 runs (spin-polarised, cell with vacuum): from 7.9 min (42 atoms, 16 k-points) to 25 min (84 atoms, 8 k-points) on 16 vCPUs (AMD EPYC), summing to 74 min.", "HSE06 single point (84 atoms, 9 k-points, spin-polarised, cell with vacuum): 10 min on 32 vCPUs (AMD EPYC).", "r²SCAN single point with band energies (140 atoms, 16 k-points, bands at 16 k-points, spin-polarised, cell with vacuum): 11 min on 16 vCPUs (AMD EPYC).", "r²SCAN single point with band energies (140 atoms, 60 k-points, bands at 22 k-points, spin-polarised, cell with vacuum): 33 min on 32 vCPUs (Intel Xeon).", "Together these used 149 vCPU-hours.", "These runs were for 6 cuts of its faces together."]}}